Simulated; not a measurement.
{"formula": "Mg4TeSe2S", "space_group": "P-4m2", "property": "surface energy and band edges", "of": {"face": "(1 0 0)", "terminations": ["Mg2TeS, with Mg2Se2 at 2.13 Å beneath it as cut", "Mg2Se2, with Mg2TeS at 2.13 Å beneath it as cut"]}, "method": {"name": "r²SCAN+rVV10 on a slab, with HSE06 for the band edges that are marked so", "program": "dft", "known_error": "In our tests on ten faces, ionisation energies were on average 0.4 eV off in HSE06 and 0.8 in r²SCAN, and up to 1.1 and 1.7 too low (MgO), and seven faces' affinities 0.3 and 0.4 eV off on average, and up to 0.9 and 1.2; the surface energy is untested."}, "notes": ["The band edges are the crystal's own, and leave out the face's states in the gap, which either side may hold.", "The cut breaks 4.0 Mg–Se (2.57 to 2.58 Å), 2.0 Mg–S (2.48 Å) and 2.0 Mg–Te (2.74 Å) bonds per nm², for the two new faces together.", "The slab's two sides differ, so its energy and stress are their means, and any pair of numbers is in the order of the terminations.", "The slab is bare and stoichiometric. A learned potential (PET-OMat) chose its cut and starting positions, from which r²SCAN+rVV10 relaxed it, with its middle held. A reconstruction may have been missed.", "The values leave out spin–orbit coupling.", "The remaining notes are on the crystal's structure and ground state.", "The gap in r²SCAN+rVV10 is typically 20 to 30% too narrow, by our tests."], "values": {"mean_surface_energy_J_per_m2": 0.58, "ionisation_energy_eV": [5.91, 5.75], "electron_affinity_eV": [3.36, 3.2], "ionisation_energy_hse06_eV": [6.17, 6.0], "electron_affinity_hse06_eV": [3.31, 3.14], "filled_surface_states_above_valence_top_eV": 0.22, "mean_tensile_surface_stress_averaged_over_directions_N_per_m": 0.1, "outer_atoms_move_out_from_slab_middle_A": [{"Mg": {"least": -0.52, "greatest": -0.41}, "Te": 0.41, "S": -0.11}, {"Mg": {"least": -0.53, "greatest": -0.27}, "Se": 0.09}]}, "structure": {"cell": {"a": 4.259, "c": 11.794}, "sites": [["Mg", "2g", 0, 0.5, 0.1467], ["Mg", "2g", 0, 0.5, 0.6077], ["Te", "1a", 0, 0, 0], ["Se", "2f", 0.5, 0.5, 0.2702], ["S", "1d", 0, 0, 0.5]], "relaxed_in": "r²SCAN+rVV10", "starting_structure": "a calculated one, made by putting other elements into a structure from the Materials Project or the Crystallography Open Database and relaxing it with the learned potential PET-OMat", "slab": {"atoms": 40, "thickness_A": 21.3, "surface_cell": {"a": 4.26, "b": 11.79, "gamma": 90.0}}}, "ground_state": {"method": "r²SCAN+rVV10", "program": "dft", "energy_above_hull_meV_per_atom": 48, "magnetic_order": "none"}, "run_times": {"this_property": ["The learned potential PET-OMat, first guess at the structure, which DFT may not use (8 atoms): 12 s on 4 vCPUs (AMD EPYC).", "The learned potential PET-OMat, screening and relaxations of candidate slabs, 3 runs (at most 128 atoms): from 41 s (1 face) to 9.2 min (14 faces) on 16 vCPUs (AMD EPYC), summing to 11 min.", "r²SCAN+rVV10 relaxation in a fixed cell, 4 runs (cell with vacuum): from 20 s (32 atoms, 9 k-points, 4 steps) to 45 s (64 atoms, 3 k-points, 5 steps) on 16 vCPUs (AMD EPYC), summing to 2.0 min.", "r²SCAN+rVV10 relaxation in a fixed cell, 2 runs (cell with vacuum): 27 s (16 atoms, 9 k-points, 5 steps) and 1.7 min (24 atoms, 8 k-points, 4 steps) on 4 vCPUs.", "r²SCAN+rVV10 single point, 8 runs: from 12 s (32 atoms, 16 k-points, cell with vacuum) to 50 s (32 atoms, 81 k-points, cell with vacuum) on 16 vCPUs (AMD EPYC), summing to 3.7 min.", "r²SCAN+rVV10 single point, 8 runs: from 10 s (8 atoms, 60 k-points) to 38 s (24 atoms, 10 k-points, cell with vacuum) on 4 vCPUs (AMD EPYC), summing to 2.5 min.", "r²SCAN+rVV10 single point with band energies, 3 runs (cell with vacuum): from 22 s (32 atoms, 16 k-points, bands at 10 k-points) to 92 s (64 atoms, 8 k-points, bands at 14 k-points) on 16 vCPUs (AMD EPYC), summing to 2.7 min.", "r²SCAN+rVV10 single point with band energies, 2 runs (8 atoms, bands at 1 k-point): 6 s (36 k-points) and 8 s (50 k-points) on 4 vCPUs (AMD EPYC).", "HSE06 single point with band energies (8 atoms, 50 k-points, bands at 3 k-points): 11 s on 16 vCPUs (AMD EPYC).", "HSE06 single point, 3 runs (cell with vacuum): from 13 s (16 atoms, 4 k-points) to 53 s (24 atoms, 6 k-points) on 16 vCPUs (AMD EPYC), summing to 1.8 min.", "Together these used 5.9 vCPU-hours.", "These runs were for 4 cuts of its faces together."]}}